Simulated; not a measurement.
{"formula": "KPaO2Se", "space_group": "P4mm", "property": "effective masses", "method": {"name": "r²SCAN without spin–orbit coupling or phonons, as the bare bands' conductivity masses, averaged over each edge's carriers at 300 K", "program": "The DFT code and BoltzTraP2 26.3.1"}, "notes": ["A carrier's mass is the harmonic mean over directions.", "The distance to the next band is the least at one k-point, among the states within 0.1 eV of the edge.", "A density-of-states mass gives the effective density of states at 300 K, and can lie under the conductivity mass where a band isn't parabolic.", "In reality an actinide's 5f bands are much changed by spin–orbit coupling and by correlation, which are left out, so the figures for any edge that is made of them are only a rough guide.", "The remaining notes are on the crystal's structure and ground state.", "Few compounds of Pa have been made, so a missing competing phase is likelier than usual.", "Where empty 5f levels set the gap, that in r²SCAN can be far narrower than a hybrid functional's, and we haven't tested it against measurement.", "With spin–orbit coupling a gap in r²SCAN is usually too narrow, so it needn't be nearer the real one than the gap without."], "caution": "Some of these results are doubtful; see the notes after them.", "values": {"electron_mass_mₑ": 15, "electron_masses_by_direction_mₑ": {"in the ab plane": 12, "along c": 28}, "electron_density_of_states_mass_mₑ": 11, "effective_density_of_conduction_states_at_300_K_per_cm3": 8.7e+20, "conduction_bottom_at": "A", "distance_to_the_next_conduction_band_eV": 0.03, "hole_mass_mₑ": 1.2, "hole_masses_by_direction_mₑ": {"in the ab plane": 1.0, "along c": 2.1}, "hole_density_of_states_mass_mₑ": 2.2, "effective_density_of_valence_states_at_300_K_per_cm3": 8.2e+19, "valence_top_at": "Γ", "distance_to_the_next_valence_band_eV": 0.0}, "structure": {"cell": {"a": 4.304, "c": 5.74}, "sites": [["K", "1a", 0, 0, 0], ["Pa", "1b", 0.5, 0.5, 0.3869], ["O", "2c", 0.5, 0, 0.3571], ["Se", "1b", 0.5, 0.5, 0.8764]], "relaxed_in": "r²SCAN", "starting_structure": "a calculated one from the Alexandria database"}, "ground_state": {"method": "r²SCAN", "program": "dft", "energy_above_hull_meV_per_atom": 62, "magnetic_order": "none"}, "notes_on_the_results": {"notes": ["Two bands meet at the valence top, to within 5 meV.", "HSE06 puts the conduction bottom at R, so the electrons' masses may differ from these."], "on_the_method": {"known_error": "We have no test on bands as narrow as its electrons', whose masses depend strongly on the functional, and whose real carriers often hop as small polarons."}}, "run_times": {"this_property": ["r²SCAN single point with band energies, 6 runs (5 atoms, 96 k-points): from 10 s (bands at 166 k-points) to 24 s (bands at 320 k-points) on 4 vCPUs, summing to 88 s.", "BoltzTraP2, band interpolation and Boltzmann transport (5 atoms, 7 bands, 476 irreducible k-points): 21 s on 4 vCPUs (AMD EPYC).", "Together these used 7.3 vCPU-minutes."]}}